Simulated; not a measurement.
{"material": "amorphous SiO₂/largely crystalline HfO₂ with an oxide layer of 75% Be and 25% In", "family": "dipole layers between amorphous silica and largely crystalline hafnia", "design": {"dopant": "In", "codopant": "Be", "share": 75}, "added_cations_1e14_per_cm2": {"Be": 5.44, "In": 1.81}, "method": "Learned potentials made this structure. NEP89 quenched the two films, and PET-MAD relaxed them, and then, with every mass set to 25 u, melted the middle of the stack at 5000 K, held it at 3200 K for 4.5 ps, cooled it to 1400 K in 9 ps and then to 100 K, and relaxed it. r²SCAN at 500 eV (PAW, Γ point, dipole correction) then relaxed it for up to 12 steps, towards 0.12 eV/Å. Atoms tagged 0 stayed where the potentials put them, and those tagged 2 moved as one body. The undoped stacks' and crystalline oxides' values were calculated beforehand in the DFT code, with the same PAW files. A threshold shift is the vacuum step of a blank, which is the same stack with a layer of HfO₂, less this stack's.", "check_against_measurements": "This method missed its check: for six elements, differences between mean shifts were 0.32 V off, where 0.25 was allowed and predicting no change gives 0.44. That supports a large change's direction, and not its size. The other quantities are unchecked. No measured shift was compared for Be. No measured shift was compared for In.", "limits": "There is no silicon channel, gate metal or fixed charge, and the layer was put at the interface by hand. The potentials have no explicit long-range electrostatics. PET-MAD's energies favour large dipoles more than r²SCAN's do, so it probably exaggerates differences between layers. The slab's free faces can set its gap. The melt's height is fixed by an assumed volume for each oxide, which the added thickness mostly repeats.", "note": "This is one small glass. Its step scatters from glass to glass by 0.6 to 1.2 V, depending on the layer, so only the mean of many is a prediction. A state's shares are as the DFT code divides it among the atoms, and another division would give other shares.", "zero_of_the_shifts": "The blank only adds HfO₂ to HfO₂, which should shift nothing, yet its vacuum step lies 0.26 ± 0.05 V from that of the stack with no layer, for an unknown cause. So the zero of these shifts is unsure by about that much, and those from the blank were mostly more negative than the measured ones.", "threshold_shift_of_all_cells_V": {"mean": 0.143, "standard_error": 0.076, "cells": 128, "mean_from_the_stack_with_no_layer": 0.407}, "r2SCAN": {"vacuum_step_hafnia_less_silica_eV": -2.771, "slab_gap_eV": 3.47, "highest_filled_state_shares": {"O": 0.93, "Si": 0.03, "Hf": 0.02, "In": 0.0, "Be": 0.02}, "lowest_empty_state_shares": {"O": 0.4, "Si": 0.0, "Hf": 0.59, "In": 0.01, "Be": 0.0}, "threshold_shift_V": 1.681, "largest_force_left_eV_per_angstrom": 0.115, "dopants": {"Be": {"effective_coordination_number": 3.16, "oxygen_bond_angstrom": 1.57, "share_of_its_oxygens_on_Si": 0.29, "share_of_its_oxygens_on_Hf": 0.76}, "In": {"effective_coordination_number": 4.48, "oxygen_bond_angstrom": 2.092, "share_of_its_oxygens_on_Si": 0.22, "share_of_its_oxygens_on_Hf": 0.78}}, "Si_O_Si_bridges": 44, "oxygens_on_one_Si": 8, "O_O_bonds": 0}, "structure_from_the_learned_potentials": {"cell_angstrom": [10.5, 10.5, 28.0], "elements": "O O O Si O O Si Si O O O O O O Si O O Si Si O O O Si O O Si Si Si Si O O O Si Si O O O O O O O O O Si O Si O O O O O O Si Si Si O Si O Si O Si O O Si O Si Si O O O O O O O Hf Hf O O O Hf O O O Hf O Hf Hf O O O O Hf O Hf O O Hf O Hf O Hf O O Hf O Hf O O O O O O Hf O O O O Hf Hf Hf O O O O O Hf O Hf O O O Hf Hf Hf O O Hf O Hf O O O O O O In Be O In Be Be O O Be O O O O Be O Be", "tags": "01010100010011000111100111110000001010000111001100110011100000001111001121211112211112222111111121111222212212222111221122211112121121122122112111111111111111111", "positions_angstrom": [[1.491, 1.993, 8.755], [2.298, 4.168, 10.281], [9.067, 2.102, 5.249], [4.793, 9.443, 11.608], [9.126, 8.83, 7.406], [3.055, 5.134, 12.77], [10.117, 4.784, 8.13], [3.852, 3.66, 6.418], [1.049, 8.034, 7.473], [4.861, 8.687, 10.164], [8.272, 7.332, 5.406], [5.706, 0.946, 7.976], [7.547, 2.134, 9.648], [0.242, 10.206, 8.703], [5.2, 6.271, 7.032], [8.322, 10.027, 5.211], [3.523, 3.583, 7.978], [0.766, 0.842, 9.692], [2.245, 4.046, 11.905], [0.651, 4.191, 12.377], [8.806, 8.955, 11.712], [2.605, 4.09, 5.505], [10.39, 8.672, 8.409], [1.744, 10.409, 10.702], [9.473, 6.374, 11.919], [8.576, 2.149, 10.93], [7.579, 9.977, 11.408], [0.201, 3.698, 13.912], [1.323, 4.971, 5.88], [8.034, 4.657, 5.602], [4.728, 7.453, 6.026], [4.507, 6.543, 8.48], [7.152, 0.854, 8.727], [3.943, 8.838, 6.322], [2.476, 7.848, 10.008], [4.949, 4.838, 6.328], [10.092, 4.808, 9.702], [9.481, 3.463, 7.426], [6.614, 1.457, 5.53], [8.233, 0.871, 7.508], [0.058, 4.29, 5.14], [7.299, 10.094, 9.784], [0.471, 1.801, 16.682], [3.869, 7.911, 9.134], [1.112, 4.947, 7.508], [1.286, 8.006, 5.861], [10.056, 1.518, 10.503], [3.903, 2.146, 9.993], [4.82, 10.1, 5.896], [6.773, 6.34, 7.293], [6.947, 3.112, 14.261], [10.15, 7.835, 9.76], [9.26, 3.594, 5.809], [5.319, 1.043, 6.385], [2.751, 2.987, 9.234], [3.369, 8.849, 12.263], [4.154, 2.057, 11.594], [9.29, 6.03, 7.491], [9.034, 8.709, 5.782], [0.013, 8.662, 5.132], [8.076, 6.075, 6.41], [2.578, 8.879, 5.472], [1.52, 6.485, 5.383], [8.101, 0.973, 5.885], [6.196, 8.917, 16.635], [2.117, 8.903, 11.195], [9.877, 7.827, 11.336], [0.838, 8.308, 12.1], [3.565, 8.89, 7.901], [4.25, 2.17, 5.989], [6.308, 9.263, 12.167], [7.956, 0.966, 11.937], [6.911, 5.374, 22.161], [2.504, 4.163, 19.17], [4.198, 5.611, 22.261], [4.054, 5.038, 18.404], [6.895, 3.603, 18.9], [5.372, 1.118, 16.253], [4.777, 3.273, 17.582], [4.315, 1.708, 22.3], [8.222, 0.259, 22.303], [9.434, 3.687, 18.415], [1.538, 3.776, 14.879], [8.241, 9.103, 15.89], [5.858, 0.131, 18.882], [6.98, 7.301, 21.475], [1.416, 3.567, 20.692], [5.277, 7.324, 22.694], [10.496, 3.491, 22.28], [2.994, 5.305, 16.782], [5.462, 6.793, 18.222], [6.159, 1.847, 17.929], [4.533, 0.499, 11.759], [1.931, 0.158, 16.755], [8.325, 1.292, 19.862], [2.211, 6.968, 15.03], [9.573, 9.081, 22.096], [3.067, 7.125, 18.792], [6.529, 6.647, 16.504], [0.224, 5.708, 16.939], [9.428, 5.808, 18.383], [8.039, 8.059, 22.868], [8.326, 6.184, 20.33], [9.189, 5.11, 21.855], [5.706, 1.957, 20.868], [4.618, 8.63, 18.66], [2.729, 2.117, 21.219], [4.909, 5.398, 20.446], [3.76, 9.669, 17.145], [2.344, 5.023, 21.698], [2.993, 10.5, 22.46], [8.498, 9.014, 20.386], [6.4, 3.879, 20.713], [10.09, 2.216, 13.975], [3.386, 9.527, 20.115], [5.146, 5.956, 15.35], [10.272, 6.77, 22.341], [4.188, 8.937, 21.93], [1.233, 8.568, 14.438], [8.317, 2.028, 14.863], [4.646, 3.658, 22.775], [5.506, 0.018, 22.421], [8.034, 3.298, 21.759], [9.006, 10.374, 17.401], [7.961, 2.296, 16.963], [9.737, 1.669, 18.24], [8.574, 7.628, 17.528], [9.4, 1.802, 21.638], [0.955, 10.485, 18.722], [0.221, 0.353, 22.248], [4.379, 3.34, 14.805], [3.439, 5.117, 14.748], [6.842, 0.118, 20.795], [1.719, 6.883, 17.167], [1.903, 10.33, 14.8], [2.892, 7.351, 22.156], [1.702, 0.221, 20.727], [1.035, 8.721, 16.593], [1.308, 6.828, 20.949], [5.813, 8.772, 20.527], [0.33, 1.896, 20.112], [0.078, 5.139, 20.299], [0.85, 8.797, 21.064], [7.793, 5.203, 17.126], [7.876, 0.138, 14.786], [8.92, 6.432, 13.951], [1.597, 2.691, 16.002], [0.439, 7.245, 19.005], [9.832, 8.959, 18.671], [4.29, 2.425, 16.09], [5.541, 3.143, 13.73], [9.524, 4.634, 14.488], [5.266, 2.96, 12.25], [5.161, 10.092, 16.435], [2.697, 2.507, 12.24], [7.452, 7.43, 14.885], [9.792, 8.301, 14.594], [8.717, 3.572, 11.598], [8.002, 3.778, 17.702], [2.856, 1.921, 16.438], [9.708, 4.662, 11.158]]}, "structure_after_r2SCAN": {"cell_angstrom": [10.5, 10.5, 28.0], "elements": "O O O Si O O Si Si O O O O O O Si O O Si Si O O O Si O O Si Si Si Si O O O Si Si O O O O O O O O O Si O Si O O O O O O Si Si Si O Si O Si O Si O O Si O Si Si O O O O O O O Hf Hf O O O Hf O O O Hf O Hf Hf O O O O Hf O Hf O O Hf O Hf O Hf O O Hf O Hf O O O O O O Hf O O O O Hf Hf Hf O O O O O Hf O Hf O O O Hf Hf Hf O O Hf O Hf O O O O O O In Be O In Be Be O O Be O O O O Be O Be", "tags": "01010100010011000111100111110000001010000111001100110011100000001111001121211112211112222111111121111222212212222111221122211112121121122122112111111111111111111", "positions_angstrom": [[1.491, 1.993, 8.755], [2.303, 4.141, 10.229], [9.067, 2.102, 5.249], [4.776, 9.382, 11.594], [9.126, 8.83, 7.406], [3.059, 5.056, 12.681], [10.117, 4.784, 8.13], [3.852, 3.66, 6.418], [1.049, 8.034, 7.473], [4.862, 8.648, 10.151], [8.272, 7.332, 5.406], [5.706, 0.946, 7.976], [7.541, 2.12, 9.67], [0.227, 10.204, 8.718], [5.2, 6.271, 7.032], [8.322, 10.027, 5.211], [3.523, 3.583, 7.978], [0.767, 0.838, 9.696], [2.23, 3.982, 11.832], [0.655, 4.103, 12.34], [8.79, 8.897, 11.695], [2.605, 4.09, 5.505], [10.39, 8.672, 8.409], [1.716, 10.382, 10.72], [9.456, 6.279, 11.83], [8.579, 2.128, 10.933], [7.574, 9.939, 11.408], [0.228, 3.442, 13.806], [1.323, 4.971, 5.88], [8.034, 4.657, 5.602], [4.728, 7.453, 6.026], [4.507, 6.543, 8.48], [7.152, 0.854, 8.727], [3.943, 8.838, 6.322], [2.457, 7.829, 9.98], [4.949, 4.838, 6.328], [10.098, 4.774, 9.696], [9.481, 3.463, 7.426], [6.614, 1.457, 5.53], [8.233, 0.871, 7.508], [0.058, 4.29, 5.14], [7.298, 10.095, 9.794], [0.482, 1.448, 16.487], [3.857, 7.895, 9.12], [1.112, 4.947, 7.508], [1.286, 8.006, 5.861], [10.056, 1.519, 10.508], [3.895, 2.072, 9.934], [4.82, 10.1, 5.896], [6.773, 6.34, 7.293], [6.952, 2.869, 14.166], [10.135, 7.808, 9.738], [9.26, 3.594, 5.809], [5.319, 1.043, 6.385], [2.758, 2.955, 9.203], [3.355, 8.766, 12.242], [4.14, 1.982, 11.527], [9.29, 6.03, 7.491], [9.034, 8.709, 5.782], [0.013, 8.662, 5.132], [8.076, 6.075, 6.41], [2.578, 8.879, 5.472], [1.52, 6.485, 5.383], [8.101, 0.973, 5.885], [6.195, 8.564, 16.446], [2.101, 8.87, 11.174], [9.85, 7.764, 11.303], [0.826, 8.206, 12.054], [3.565, 8.89, 7.901], [4.25, 2.17, 5.989], [6.292, 9.244, 12.163], [7.982, 0.931, 11.969], [6.949, 4.977, 21.949], [2.552, 3.788, 18.98], [4.237, 5.214, 22.049], [4.108, 4.641, 18.207], [6.909, 3.206, 18.683], [5.365, 0.739, 16.036], [4.791, 2.88, 17.388], [4.354, 1.312, 22.088], [8.261, -0.137, 22.091], [9.426, 3.314, 18.21], [1.562, 3.469, 14.769], [8.226, 8.78, 15.674], [5.883, -0.251, 18.666], [7.018, 6.905, 21.262], [1.455, 3.17, 20.48], [5.315, 6.927, 22.482], [10.535, 3.095, 22.068], [3.012, 4.973, 16.644], [5.458, 6.432, 18.021], [6.19, 1.451, 17.68], [4.474, 0.428, 11.742], [1.944, -0.197, 16.584], [8.354, 0.898, 19.658], [2.258, 6.665, 14.932], [9.611, 8.685, 21.884], [3.064, 6.761, 18.687], [6.572, 6.307, 16.334], [0.276, 5.334, 16.777], [9.433, 5.415, 18.172], [8.078, 7.663, 22.655], [8.364, 5.788, 20.118], [9.227, 4.714, 21.643], [5.744, 1.561, 20.655], [4.653, 8.271, 18.459], [2.768, 1.721, 21.007], [4.947, 5.002, 20.234], [3.765, 9.296, 16.949], [2.383, 4.627, 21.486], [3.032, 10.104, 22.248], [8.536, 8.618, 20.174], [6.439, 3.483, 20.501], [10.14, 1.95, 13.757], [3.429, 9.165, 19.909], [5.177, 5.621, 15.201], [10.31, 6.374, 22.128], [4.226, 8.541, 21.718], [1.233, 8.217, 14.308], [8.335, 1.714, 14.578], [4.684, 3.262, 22.563], [5.545, -0.378, 22.209], [8.072, 2.902, 21.547], [9.009, 10.013, 17.193], [7.989, 1.928, 16.725], [9.734, 1.31, 18.021], [8.577, 7.254, 17.302], [9.438, 1.406, 21.425], [0.987, 10.099, 18.528], [0.259, -0.043, 22.036], [4.375, 3.033, 14.671], [3.461, 4.823, 14.631], [6.881, -0.278, 20.583], [1.739, 6.539, 17.038], [1.875, 9.986, 14.643], [2.93, 6.955, 21.944], [1.74, -0.175, 20.515], [1.016, 8.374, 16.456], [1.347, 6.432, 20.737], [5.852, 8.376, 20.315], [0.354, 1.518, 19.893], [0.11, 4.735, 20.085], [0.889, 8.401, 20.851], [7.793, 4.826, 16.932], [7.892, -0.181, 14.588], [8.895, 6.074, 13.83], [1.617, 2.33, 15.828], [0.431, 6.864, 18.824], [9.856, 8.579, 18.43], [4.293, 2.078, 15.921], [5.555, 2.928, 13.629], [9.532, 4.314, 14.447], [5.285, 2.872, 12.145], [5.149, 9.716, 16.239], [2.684, 2.445, 12.161], [7.408, 7.116, 14.676], [9.789, 7.946, 14.46], [8.695, 3.557, 11.604], [8.007, 3.394, 17.48], [2.87, 1.564, 16.276], [9.661, 4.656, 11.114]]}, "run_times": ["melt and quench of 2 cells with the learned potential PET-MAD, 64 runs (161 atoms): 4,097 to 6,039 s each on 4 vCPUs (AMD EPYC).", "r²SCAN relaxation, 128 runs (161 atoms): 120 to 942 s each on 16 vCPUs (AMD EPYC, Intel Xeon).", "HSE06 single point, 4 runs (161 atoms): 430 to 622 s each on 16 vCPUs (AMD EPYC)."]}